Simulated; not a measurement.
{"formula": "C6H10N20O6", "space_group": "P-1", "property": "electric field gradients and quadrupole couplings", "method": {"name": "r²SCAN+rVV10", "program": "dft", "known_error": "In our tests on 74 crystals, 83 quadrupole couplings of various elements lay typically 10% from the measured ones, and within 25% four times in five, though small ones can be far off."}, "notes": ["The gradients are for atoms at rest. Vzz is the tensor's principal value of largest size. A coupling is the size of eQVzz/h, for the isotope's tabulated quadrupole moment Q (Stone, IAEA, INDC(NDS)-0833, 2021). A site's number counts its element's sites in the structure's order.", "Our tests had no ²H, and no ¹⁴N in a molecule. Where water or a CH₃, NH₃ or NH₄ group turns, a measured coupling is an average, and can be far smaller."], "caution": "Some of these results are doubtful; see the notes after them.", "values": {"sites": {"C1": {"Vzz_1e21_V_per_m2": -1.51, "asymmetry": 0.76}, "C2": {"Vzz_1e21_V_per_m2": 1.48, "asymmetry": 0.45}, "C3": {"Vzz_1e21_V_per_m2": 1.22, "asymmetry": 0.79}, "H1": {"Vzz_1e21_V_per_m2": 2.49, "asymmetry": 0.24, "isotope": "2H", "quadrupole_coupling_size_MHz": 0.172, "highest_NQR_line_MHz": 0.139}, "H2": {"Vzz_1e21_V_per_m2": 3.42, "asymmetry": 0.19, "isotope": "2H", "quadrupole_coupling_size_MHz": 0.236, "highest_NQR_line_MHz": 0.189}, "H3": {"Vzz_1e21_V_per_m2": 3.08, "asymmetry": 0.2, "isotope": "2H", "quadrupole_coupling_size_MHz": 0.213, "highest_NQR_line_MHz": 0.17}, "H4": {"Vzz_1e21_V_per_m2": 3.6, "asymmetry": 0.18, "isotope": "2H", "quadrupole_coupling_size_MHz": 0.249, "highest_NQR_line_MHz": 0.198}, "H5": {"Vzz_1e21_V_per_m2": 3.39, "asymmetry": 0.18, "isotope": "2H", "quadrupole_coupling_size_MHz": 0.234, "highest_NQR_line_MHz": 0.186}, "O1": {"Vzz_1e21_V_per_m2": 24.3, "asymmetry": 0.35, "isotope": "17O", "quadrupole_coupling_size_MHz": 15.1, "highest_NQR_line_MHz": 4.41}, "O2": {"Vzz_1e21_V_per_m2": -22.2, "asymmetry": 0.66, "isotope": "17O", "quadrupole_coupling_size_MHz": 13.7, "highest_NQR_line_MHz": 3.85}, "O3": {"Vzz_1e21_V_per_m2": -20.8, "asymmetry": 0.89, "isotope": "17O", "quadrupole_coupling_size_MHz": 12.8, "highest_NQR_line_MHz": 3.46}, "N1": {"Vzz_1e21_V_per_m2": -7.88, "asymmetry": 0.83, "Vzz_axis": "at 87° to the line to its nearest atom, an H", "isotope": "14N", "quadrupole_coupling_size_MHz": 3.89, "highest_NQR_line_MHz": 3.73}, "N2": {"Vzz_1e21_V_per_m2": -4.4, "asymmetry": 0.16, "Vzz_axis": "at 90° to its shortest bond (to O)", "isotope": "14N", "quadrupole_coupling_size_MHz": 2.18, "highest_NQR_line_MHz": 1.72}, "N3": {"Vzz_1e21_V_per_m2": -7.7, "asymmetry": 0.87, "Vzz_axis": "at 66° to its shortest bond (to N)", "isotope": "14N", "quadrupole_coupling_size_MHz": 3.8, "highest_NQR_line_MHz": 3.68}, "N4": {"Vzz_1e21_V_per_m2": -8.45, "asymmetry": 0.92, "Vzz_axis": "at 36° to its shortest bond (to C)", "isotope": "14N", "quadrupole_coupling_size_MHz": 4.17, "highest_NQR_line_MHz": 4.09}, "N5": {"Vzz_1e21_V_per_m2": 8.32, "asymmetry": 0.84, "Vzz_axis": "at 45° to its shortest bond (to N)", "isotope": "14N", "quadrupole_coupling_size_MHz": 4.11, "highest_NQR_line_MHz": 3.95}, "N6": {"Vzz_1e21_V_per_m2": -9.48, "asymmetry": 0.31, "Vzz_axis": "at 88° to its shortest bond (to C)", "isotope": "14N", "quadrupole_coupling_size_MHz": 4.69, "highest_NQR_line_MHz": 3.88}, "N7": {"Vzz_1e21_V_per_m2": -1.58, "asymmetry": 0.83, "Vzz_axis": "at 58° to its shortest bond (to O)", "isotope": "14N", "quadrupole_coupling_size_MHz": 0.782, "highest_NQR_line_MHz": 0.749}, "N8": {"Vzz_1e21_V_per_m2": -9.26, "asymmetry": 0.22, "Vzz_axis": "at 63° to its shortest bond (to N)", "isotope": "14N", "quadrupole_coupling_size_MHz": 4.57, "highest_NQR_line_MHz": 3.68}, "N9": {"Vzz_1e21_V_per_m2": -8.49, "asymmetry": 0.41, "Vzz_axis": "at 90° to the line to its nearest atom, an H", "isotope": "14N", "quadrupole_coupling_size_MHz": 4.2, "highest_NQR_line_MHz": 3.57}, "N10": {"Vzz_1e21_V_per_m2": -12.7, "asymmetry": 0.89, "Vzz_axis": "at 64° to the line to its nearest atom, an H", "isotope": "14N", "quadrupole_coupling_size_MHz": 6.29, "highest_NQR_line_MHz": 6.12}}}, "structure": {"cell": {"a": 6.608, "b": 8.267, "c": 8.414, "alpha": 86.25, "beta": 70.73, "gamma": 67.4}, "sites": [["C", "2i", 0.0372, 0.4145, 0.4604], ["C", "2i", 0.224, 0.6025, 0.0116], ["C", "2i", 0.2664, 0.1498, 0.3425], ["H", "2i", 0.0166, 0.8972, 0.6818], ["H", "2i", 0.4124, 0.3399, 0.562], ["H", "2i", 0.3939, 0.001, 0.7086], ["H", "2i", 0.4468, 0.9038, 0.2275], ["H", "2i", 0.4831, 0.6205, 0.6382], ["O", "2i", 0.0901, 0.0702, 0.7008], ["O", "2i", 0.2272, 0.3269, 0.0239], ["O", "2i", 0.4474, 0.3923, 0.795], ["N", "2i", 0.0481, 0.1879, 0.3492], ["N", "2i", 0.0497, 0.8201, 0.1752], ["N", "2i", 0.0601, 0.6591, 0.1625], ["N", "2i", 0.0969, 0.6484, 0.576], ["N", "2i", 0.202, 0.8602, 0.041], ["N", "2i", 0.264, 0.2943, 0.4122], ["N", "2i", 0.3026, 0.43, 0.9393], ["N", "2i", 0.3114, 0.719, 0.9366], ["N", "2i", 0.4522, 0.006, 0.283], ["N", "2i", 0.4594, 0.2957, 0.44]], "relaxed_in": "r²SCAN+rVV10", "starting_structure": "a measured one from the Crystallography Open Database"}, "ground_state": {"method": "r²SCAN+rVV10", "program": "dft", "energy_above_hull_meV_per_atom": 489, "magnetic_order": "none"}, "notes_on_the_results": {"notes": ["By Löwdin's projections, N10's p orbital along the axis of Vzz holds 1.79 electrons, and the two across it 1.16 each on average; N6's p orbital along the axis of Vzz holds 1.54 electrons, and the two across it 1.13 each on average; N8's p orbital along the axis of Vzz holds 1.54 electrons, and the two across it 1.10 each on average. These counts move charge from anions to cations, so they compare only between sites with like neighbours, and to about 0.03 electron. In our tests such counts followed large changes of a gradient, but not always those of about 10%.", "Where the asymmetry is near 1, Vzz's sign and axis say little.", "The remaining notes are on the crystal's structure and ground state.", "In our tests on crystals of molecules, so narrow a gap in r²SCAN+rVV10 was typically 25 to 40% narrower than HSE06's, which may itself be too narrow."]}, "run_times": {"this_property": ["r²SCAN+rVV10 single point with electric field gradients (42 atoms, 120 k-points): 23 s on 16 vCPUs (AMD EPYC).", "r²SCAN+rVV10 single point (42 atoms, 120 k-points): 29 s on 16 vCPUs (AMD EPYC).", "Together these used 14 vCPU-minutes."]}}